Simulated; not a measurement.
{"formula": "Sc9Sn3N2", "space_group": "P-3m1", "property": "magnetic ordering temperature, exchange couplings and magnons", "method": {"name": "r²SCAN linear response, with a classical Monte Carlo", "program": "The DFT code and UppASD 6.0.2"}, "notes": ["The spins are turned slightly, with all the electrons free to relax, and the energy is mapped on E = −Σ J e·e over pairs of unit vectors, so a positive J favours parallel spins.", "The model leaves out anisotropy, which can hold a collinear order against a small gain.", "The Curie–Weiss temperature is much rougher than an ordering temperature, and can have the wrong sign where couplings compete.", "A coupling's neighbours are the number of such pairs that an atom of its first site has, on average.", "An element's sites are numbered as they come in the structure.", "The values leave out spin–orbit coupling."], "caution": "Some of these results are doubtful; see the notes after them.", "structure": {"cell": {"a": 6.325, "c": 7.749}, "sites": [["Sc", "3e", 0.5, 0, 0], ["Sc", "6i", 0.1679, 0.8321, 0.3299], ["Sn", "1a", 0, 0, 0], ["Sn", "2d", "1/3", "2/3", 0.6636], ["N", "2d", "1/3", "2/3", 0.1621]], "relaxed_in": "r²SCAN", "starting_structure": "a calculated one from the Alexandria database"}, "values": {"curie_temperature_K": null, "mean_field_temperature_K": 321, "curie_weiss_temperature_K": 320, "model_keeps_the_order": false, "magnon_bandwidth_meV": null, "mean_spins_with_what_they_induce_μB": {"Sc2": 0.66}, "chief_couplings": [{"pair": "Sc2–Sc2", "distance_Å": 3.14, "neighbours": 2, "J_meV": 8.8}, {"pair": "Sc2–Sc2", "distance_Å": 3.19, "neighbours": 2, "J_meV": 15.7}, {"pair": "Sc2–Sc2", "distance_Å": 3.21, "neighbours": 2, "J_meV": 17.6}, {"pair": "Sc2–Sc2", "distance_Å": 5.43, "neighbours": 2, "J_meV": 2.8}, {"pair": "Sc2–Sc2", "distance_Å": 5.48, "neighbours": 4, "J_meV": 1.1}, {"pair": "Sc2–Sc2", "distance_Å": 5.49, "neighbours": 4, "J_meV": 0.9}, {"pair": "Sc2–Sc2", "distance_Å": 6.28, "neighbours": 2, "J_meV": 1.2}]}, "ground_state": {"method": "r²SCAN", "program": "dft", "energy_above_hull_meV_per_atom": 17, "magnetic_order": "ferromagnetic", "kind_of_order_is_decided_in_this_method": false}, "notes_on_the_results": {"notes": ["In this calculation it is a metal. The moment on Sc1 (0.18 μB) counts as induced, and not as a spin. Induced moments are by Hirshfeld's partitioning.", "All of one atom's couplings add up to: Sc2 +82.7 meV. The model fades them out between 12 and 24 Å, and each sum is of the faded ones, though the chief couplings are given whole.", "Cooled in UppASD, the model ends in a spiral with a period of about 46 Å, 0.18 meV per spin below this order. That gain is 0.4% of the cooled state's energy. In that state the Sc2–Sc2 pairs at 5.43 Å that are parallel in this order have a mean cosine of +0.59, and the Sc2–Sc2 pairs at 7.03 Å that are parallel in this order have a mean cosine of +0.59.", "In a classical Monte Carlo (UppASD) the cooled state orders at 124 K, against 321 K in mean field. Since that state isn't the collinear order that was calculated, only the mean-field figure, which is nearly the same for both, is given as a value. Moments this small change their size as they turn, which the model leaves out, so the temperatures may be wrong by a factor of two or more.", "The response is on a k-mesh of 448 points, with a smearing of 0.1 eV.", "A metal's distant couplings converge slowly. In our test on 142 metals of up to 16 atoms, by the force theorem, a k-mesh 1.5 times as fine, with the couplings faded out by 36 Å, changed the mean-field temperature by a median 1%. It changed those stiffnesses and magnon speeds that we would give as values by a median 3%, and one in ten by over 14%, and it reversed the order's stability against small turns in 9 of the metals.", "The remaining notes are on the crystal's structure and ground state.", "The magnetic order is undecided, since the lowest states are too close to rank with confidence. DFT often gives a metal weak moments that the real one lacks, so this one's may not be real."]}, "run_times": {"this_property": ["r²SCAN single point (14 atoms, 72 k-points, spin-polarised, light settings): 16 s on 4 vCPUs (AMD EPYC).", "r²SCAN single point with exchange couplings (14 atoms, 448 k-points, spin-polarised): 14 min on 16 vCPUs (Intel Xeon).", "UppASD, classical Heisenberg Monte Carlo temperature scan with the model's ground state (6 spins and 3,849 couplings per cell, supercells of some thousands of spins): 3.3 min on 4 vCPUs (AMD EPYC).", "Together these used 3.9 vCPU-hours."]}}